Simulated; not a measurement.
{"fragment": "Si2Cl6", "formula": "Si2Cl6", "covered_by": "Co*, 24 in the cell, or 20.5 a nm²", "face": "CoSi(100)", "about": "Part of a network of reactions for the thermal atomic layer deposition of CoSi on itself. The slab was cut from the crystal at rev-vdW-DF2's lattice (a = 4.419 Å), and is 7.5 Å thick, with its lowest 50% of atoms held and Co and Si outermost. In rev-vdW-DF2 it had the lowest surface energy, by only 1 to 3%, of 29 endings of 6 low-index faces that aren't polar, each in its smallest cell, at chemical potentials midway between those of the film's equilibria with its two neighbouring solids. In rev-vdW-DF2's tests of this slab with Cl, CO and an adatom, a finer k-mesh than the energies' moved an energy of adsorption by up to 0.008 eV (0.5%), a wider cell (where the site was the same) by 0.005 eV (0.3%), and more held layers by 0.01 eV (0.7%), where the percentages are of those energies' mean size. The clean slab has no moment in rev-vdW-DF2, but r²SCAN+rVV10 has a magnetic state that is 20 meV an atom lower, which isn't used.", "method": "Plane-wave PAW DFT in our DFT code. rev-vdW-DF2 made the structures and vibrations, from starts that learned potentials proposed, and r²SCAN+rVV10, optB88-vdW and RPBE are single points on those structures. optB88-vdW is close kin to rev-vdW-DF2, so their agreement shows little. RPBE has no dispersion, so it binds large fragments too weakly, to the slab and to each other. A star marks what is adsorbed. Energies are electronic, with no zero-point energy unless they say so. PET-MAD ran with D3 dispersion. The slab is Co48Si48, with its lowest 48 atoms held, in a cell of 1.17 nm² by 27.5 Å, with a dipole correction. Its k-mesh is 2×2 shifted for structures and 3×3 for energies, which are extrapolated from a Gaussian smearing of 0.2 eV. Each energy had a search for lower electronic states. rev-vdW-DF2's also tested for a magnet, and the other methods have spin only where it found one. In a bond or a structure the slab's atoms are marked (s) and the layer's (l), and z is from the slab's highest atom under the layer alone. Atoms count as bonded within 1.22 times the sum of their covalent radii plus 0.1 Å, and hollows of different stacking aren't told apart. Wavenumbers are with the slab held still, so by the reduced mass the stretch of a bond to one of its atoms is too low, by up to about half where that atom is much the lighter. The layer is held still too, so the stretch of a heavy atom's bond to one of its light atoms can be several times too low. The layer serves as the surface. Its atoms stay near their places in the lowest arrangement found in which all touch the slab, and none of the slab's moves by over about 1.8 Å. Each energy is taken against that layer alone. Whatever the equation names is added to the whole layer. Whether such a layer would form, or last at a process's temperature, isn't tested here.", "the_layer_alone_in_rev-vdW-DF2": {"copies_by_their_bonds": {"Co to 1 Co and 1 Si": 12, "Co to 2 Co and 3 Si": 6, "Co to 3 Co and 2 Si": 6}, "contacts_of_bonding_length_between_copies": {"Co–Co": 72}}, "known_errors": ["Against 9 binding energies of H, O and small molecules on Ru, Rh and Ir, derived from measurements, the mean absolute error was 0.33 eV (29% of the mean size) in rev-vdW-DF2, 0.49 (43%) in r²SCAN+rVV10, 0.33 (29%) in optB88-vdW and 0.29 (25%) in RPBE. In rev-vdW-DF2, all of them were too strong. RPBE's error is mostly that of NH₃ and two alkanes, which it binds too weakly or not at all. In rev-vdW-DF2, 7 differences between them of over 0.2 eV (0.61 on average) were 25% off, and 100% had the right sign. So rev-vdW-DF2 missed our pass mark (0.2 eV and 25%, with differences under 50% off and 85% right in sign). Trends between faces are barely tested. No measured case had a halogen, a precursor or a large ligand, or was on Mo or a compound.", "That check is of clean faces. Among spectators only two values were checked, water's binding among O on Ru and CO's barrier to burning among O on Rh (with 0.44 of a layer, against the measured 0.5), and the mean absolute error was 0.18 eV (20% of the mean size) in rev-vdW-DF2, 0.33 (37%) in r²SCAN+rVV10, 0.18 (21%) in optB88-vdW and 0.27 (30%) in RPBE. These are too few for a pass.", "A lower arrangement may exist. A fragment that is no step's reactant has seldom had such a start.", "Of 161 random states and tops on covered faces, a search twice as long from another seed found one lower by over 0.1 eV for 29 (18%), by 1.12 eV at most, and only a higher one for 25. It found one for 1 of the 2 that had none.", "In 14 random cases with no spin in the narrower cells, VASP's r²SCAN+rVV10 gave the saddles' heights over their two ends within 0.008 eV of this program's on average (1.0% of their mean size), and 0.04 eV at worst."], "search": "The learned potential PET-MAD relaxed 112 starts, and then 96 changes to the lowest. The starts brought the free molecule down onto the layer, so a lower form may lie behind a barrier. Another learned potential relaxed the lowest again, with more starts. DFT relaxed 5 of the proposed structures.", "reaction": "Si2Cl6(g) → Si2Cl6*", "its_energy_eV": {"covered": {"rev-vdW-DF2": -0.93, "optB88-vdW": -1.01, "RPBE": 0.92, "signs": "differ, but only by RPBE's"}, "clean": {"rev-vdW-DF2": -1.74, "r²SCAN+rVV10": -1.86, "optB88-vdW": -1.77, "RPBE": 0.14}}, "rise_from_the_clean_face_eV": {"rev-vdW-DF2": 0.81, "optB88-vdW": 0.76, "RPBE": 0.78, "range": "0.05 eV, 6% of their mean size (0.05 eV without RPBE)", "signs": "agree"}, "in_rev-vdW-DF2": {"bonded": "Cl to 1 Co (×4)", "bonded_on_the_clean_face": "Cl to 1 Co (×3); Si to 1 Co", "bonds_to_the_slab_Å": {"Cl1–Co(l)": [2.42], "Cl4–Co(l)": [2.42], "Cl7–Co(l)": [2.4], "Cl8–Co(l)": [2.48]}, "own_bonds_Å": {"Cl1–Si2": 2.09, "Si2–Cl3": 2.05, "Si2–Cl4": 2.09, "Si2–Si5": 2.36, "Si5–Cl6": 2.05, "Si5–Cl7": 2.09, "Si5–Cl8": 2.07}, "bader_charge_e": -0.16, "bader_charges_e": {"Cl1": -0.72, "Si2": 2.05, "Cl3": -0.71, "Cl4": -0.72, "Si5": 2.07, "Cl6": -0.71, "Cl7": -0.72, "Cl8": -0.72}, "work_function_eV": {"the_layer_alone": 5.01, "with_it": 4.17}, "moment_of_the_cell_μB": {"the_layer_alone": 41.32, "with_it": 39.78}, "wavenumbers_cm-1": "27 33 36 55 58 66 71 81 91 114 125 139 157 172 175 185 202 290 397 499 513 527 537 560", "structure_Å": "Cl1 0.00 0.00 4.50; Si2 -0.72 1.74 5.40; Cl3 -0.07 1.72 7.35; Cl4 0.14 3.45 4.55; Si5 -3.07 1.70 5.41; Cl6 -3.74 1.65 7.35; Cl7 -3.98 3.36 4.53; Cl8 -3.70 -0.04 4.47; Co(l) -0.66 -0.28 2.20; Co(l) 0.04 3.71 2.14; Co(l) -3.88 2.91 2.18; Co(l) -3.08 0.60 2.15"}, "notes": ["Si2Cl6* is bound differently on the clean face (Cl to 1 Co (×3); Si to 1 Co), so the two faces' values are of unlike states."], "doubts": ["Some of these results are doubtful; see the notes after them."], "notes_on_the_results": {"doubts": ["Si2Cl6* has a moment, but r²SCAN+rVV10 would make the whole slab a magnet. So that method ran without spin, and its energy includes rev-vdW-DF2's change with spin, of -4.49 eV.", "On PET-MAD 23 of 112 starts of Si2Cl6* broke up, so it may split as it lands. Its state is only the lowest that stayed whole.", "In rev-vdW-DF2 2 of 5 starts of Si2Cl6* on the clean face didn't stay as they were. The lowest of those became SiCl2SiCl3* + Cl*, 0.03 eV above the given state, which may be short-lived.", "The layer alone has a moment, but r²SCAN+rVV10 would make the whole slab a magnet. So that method ran without spin, and its energy includes rev-vdW-DF2's change with spin, of -4.89 eV."]}, "run_times": ["a search for a fragment's layers with the learned potential PET-MAD (124 atoms): 4,373 s on 16 vCPUs (AMD EPYC).", "anneals by molecular dynamics, and relaxations with a learned potential, and not DFT (120 atoms): 119 s on one shared H100.", "relaxations with a learned potential, and not DFT, 2 runs (120 to 128 atoms): 2 to 25 s each on one shared H100.", "rev-vdW-DF2 relaxation of a slab in our DFT code, 9 runs (120 to 128 atoms): 285 to 1,502 s each on 16 vCPUs (AMD EPYC, Intel Xeon).", "rev-vdW-DF2 single point on a slab in our DFT code, with a search for lower electronic states, 3 runs (120 to 128 atoms): 258 to 341 s each on 32 vCPUs (AMD EPYC).", "a search for a fragment's poses with the learned potential PET-MAD (128 atoms): 1,587 s on 16 vCPUs (AMD EPYC).", "r²SCAN+rVV10 single point on a slab in our DFT code, with a search for lower electronic states, 2 runs (120 to 128 atoms): 276 to 289 s each on 16 vCPUs (AMD EPYC).", "rev-vdW-DF2 single point on a slab in our DFT code, with a search for lower electronic states, 3 runs (120 to 128 atoms): 103 to 682 s each on 16 vCPUs (AMD EPYC, Intel Xeon).", "optB88-vdW single point on a slab in our DFT code, with a search for lower electronic states, 2 runs (120 to 128 atoms): 281 to 422 s each on 32 vCPUs (AMD EPYC).", "RPBE single point on a slab in our DFT code, with a search for lower electronic states, 2 runs (120 to 128 atoms): 314 to 2,432 s each on 32 vCPUs (AMD EPYC, Intel Xeon).", "rev-vdW-DF2 force constants of an adsorbate by finite differences in our DFT code, 2 runs (128 atoms): 1,536 to 2,320 s each on 16 vCPUs (AMD EPYC, Intel Xeon)."]}